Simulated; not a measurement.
{"formula": "GdFeO3", "space_group": "Pnma", "property": "how the gap and the moments change with volume and pressure", "method": {"name": "a calculation under pressure, starting from the crystal as relaxed in rev-vdW-DF2", "program": "VASP 6.6.1", "run_in": "rev-vdW-DF2", "as_run": ["VASP calculated the response to pressure, in rev-vdW-DF2."], "in_general": "The crystal is held at 2% less and more volume, or 1% if its gap is narrow, with its shape and atoms relaxed, in the ground state's own method and magnetic order. The gap is that method's own, and not a hybrid's. No slope counts where the two sides differ widely, as when another band edge or spin state takes over. Our DFT code, VASP or ABINIT gives each cell's forces, stress, moments and levels. Our own scripts choose the cells, relax their atoms outside our DFT code, correct VASP's stress for its cutoff and take differences."}, "values": {"gap's_slope_with_the_logarithm_of_the_volume_in_eV": 2.69, "gap's_slope_with_pressure_in_meV_per_GPa": -15.5, "least_direct_gap's_slope_with_the_logarithm_of_the_volume_in_eV": 2.69, "growth_of_the_moments_for_1%_more_volume_in_%": 0.16, "bulk_modulus_under_hydrostatic_pressure_in_GPa": 174}, "structure": {"cell": {"a": 5.652, "b": 7.629, "c": 5.315}, "sites": [["Gd", "4c", 0.0688, 0.25, 0.4818], ["Fe", "4a", 0, 0, 0], ["O", "4c", 0.4659, 0.25, 0.6043], ["O", "8d", 0.1964, 0.5536, 0.6947]], "relaxed_in": "rev-vdW-DF2", "starting_structure": "a measured one from the Crystallography Open Database"}, "notes_on_the_results": {"notes": ["VASP calculated the response to pressure, in rev-vdW-DF2.", "Under pressure: with 2% less and more volume (steps of 0.02 in ln V), and the shape and atoms relaxed, in the same magnetic order, the pressure changes by +3.62 and −3.33 GPa, which is a bulk modulus of 174 GPa. Each 1% of volume changes a by 0.29%, b by 0.36% and c by 0.35%.", "The rev-vdW-DF2 gap changes by −59 meV when squeezed and by +49 meV when stretched, so dE/d ln V is 2.69 eV and dE/dP is −15.5 meV per GPa.", "The gap stays direct, so the least direct gap has the same slope.", "The integral of the spin density's size, which is 2.18 μB per atom, changes by −0.33% when squeezed and by +0.30% when stretched, so d ln m/d ln V is 0.16."]}, "run_times": {"this_calculation": ["The learned potential PET-OMat, finite-difference Hessian to precondition DFT's relaxation, 8 runs (20 atoms): 10 to 15 s each on 4 vCPUs (AMD EPYC), summing to 96 s.", "VASP, rev-vdW-DF2 relaxation in a fixed cell, 8 runs (20 atoms, 180 k-points, spin-polarised): from 12 min (2 steps) to 20 min (3 steps) on 32 vCPUs, summing to 2.1 h.", "VASP, rev-vdW-DF2 single point with band energies, 3 runs (20 atoms, 180 k-points, spin-polarised): from 20 min (bands at 76 k-points) to 24 min (bands at 80 k-points) on 32 vCPUs, summing to 66 min.", "Together these used 104 vCPU-hours."]}}